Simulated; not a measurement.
{"formula": "SrCuScS3", "space_group": "Cmcm", "property": "point defect", "of": {"defect": "S vacancy", "site": ["S", "8f", 0, 0.3679, 0.5587]}, "method": {"name": "DD-RSH-CAM supercell at one k-point, with the atoms held where r²SCAN left them after a search in PBEsol, and corrected for its size", "program": "VASP 6.6.1, with our DFT code for the band gap and the permittivities, and pydefect 0.10.1 for the correction", "known_error": "Seven anion vacancies' levels were 0.2 eV from measured ones on average."}, "notes": ["The remaining notes are on the crystal's structure and ground state.", "r²SCAN puts Cu's and Ag's filled d levels too high, so such a compound's gap is typically 0.6 to 1.1 eV too narrow, and can close."], "caution": "Some of these results are doubtful; see the notes after them.", "structure": {"cell": {"a": 3.827, "b": 12.906, "c": 9.744}, "sites": [["Sr", "4c", 0, 0.2522, 0.25], ["Cu", "4c", 0, 0.5292, 0.25], ["Sc", "4a", 0, 0, 0], ["S", "4c", 0, 0.9275, 0.25], ["S", "8f", 0, 0.3679, 0.5587]], "relaxed_in": "r²SCAN", "starting_structure": "a calculated one, made by putting other elements into a structure from the Materials Project or the Crystallography Open Database and relaxing it with the learned potential PET-OMat"}, "values": {"host_band_gap_eV": 2.39, "stable_charges": [2, 1, 0], "further_charges_may_be_stable": true, "transition_levels": [{"charges": "+2/+1", "above_valence_band_eV": 1.33, "below_conduction_band_eV": 1.06}, {"charges": "+1/0", "above_valence_band_eV": 1.65, "below_conduction_band_eV": 0.75}]}, "ground_state": {"method": "r²SCAN", "program": "our DFT code", "energy_above_hull_meV_per_atom": 0, "magnetic_order": "none"}, "notes_on_the_results": {"notes": ["Charges from +2 to 0 were calculated, in a supercell of 60 atoms whose images lie 9.7 Å apart. There, at one mean-value k-point, away from Γ, VASP relaxed seven defect structures with PBEsol, and then, with r²SCAN, the best at each charge that the defect held. A relaxation stops, often at its first step in the second functional, once it is predicted to gain under 4 meV more in the first or 8 meV in the second, and that gain is counted. One that runs out of steps may have up to 50 meV left. The size correction (after Kumagai and Oba) uses a static permittivity of 13 to 21 by axis. Of two sites it is on the one that is lowest at a charge of +2, by 0.53 eV in PBEsol. Its other charges were started only there, and on another site its levels may differ.", "VASP then ran DD-RSH-CAM on three of the defect's structures and on the perfect cell, with the atoms held. Those are the states that were stable in r²SCAN or might become so, and the hybrid hasn't tested any other charge. The valence-band top is the perfect cell's highest level, moved by r²SCAN's step from its k-point to the true top, and the gap of 2.4 eV is DD-RSH-CAM's by our DFT code. DD-RSH-CAM's share of exact exchange falls from 100% at short range to 15% at long range, which is the inverse of the crystal's electronic permittivity, and is half way between at 0.4 Å. In our tests DD-RSH-CAM gives Cu₂O its measured gap, but makes those of CuCl, CuBr and CuI 0.5 to 0.8 eV too wide.", "As the Fermi level rises through the gap, the defect's charge goes from +2 to +1, then 0. (+2/+1) lies 1.33 eV above the valence-band top and 1.06 eV below the conduction-band bottom. (+1/0) lies 1.65 eV above the valence-band top and 0.75 eV below the conduction-band bottom. No negative state was found to be stable in the gap.", "Counting from the valence-band top, the study from r²SCAN's energies, in HSE06's gap of 1.9 eV, has (+2/+1) at 1.05 eV; (+1/0) at 1.24 eV. That puts (+2/+1) 0.84 eV and (+1/0) 0.65 eV below HSE06's conduction-band bottom.", "At a charge of +2, its nearest Cu (at first 2.29 Å away) moves about 0.45 Å outwards, and its 2 nearest Sc (at first 2.63 Å away) move about 0.3 Å outwards. At a charge of +1, with one unpaired electron and 66% of the atoms' spin on two Sc and one Cu, its nearest Cu (at first 2.29 Å away) moves about 0.05 Å inwards, and its 2 nearest Sc (at first 2.63 Å away) move about 0.15 Å outwards. At a charge of 0, its nearest Cu (at first 2.29 Å away) moves about 0.5 Å inwards, and its 2 nearest Sc (at first 2.63 Å away) move about 0.05 Å outwards.", "No run was made at a negative charge, since the search stops where PBEsol shows no level of the defect's own for more electrons, so such a state isn't ruled out."]}, "run_times": {"this_property": ["Our DFT code, r²SCAN DFPT permittivity and Born charges with their ground state (12 atoms, 96 k-points, further k-points of its own for the field's response): 32 s on 16 vCPUs (AMD EPYC).", "Our DFT code, RPA@r²SCAN dielectric matrix at one q-point with its ground state (12 atoms, 3 k-points, 1,004 empty bands, 150 eV screening cutoff): 20 s on 16 vCPUs (Intel Xeon).", "Our DFT code, DD-RSH-CAM single point (12 atoms, 96 k-points): 67 s on 16 vCPUs (AMD EPYC 9R45).", "Our DFT code, DD-RSH-CAM's screened stand-in single point with band energies (12 atoms, 96 k-points, bands at 1 k-point): 2.3 min on 16 vCPUs (Intel Xeon 6975P-C).", "Our DFT code, r²SCAN single point (12 atoms, 48 k-points): 9 s on 4 vCPUs (Intel Xeon).", "Our DFT code, HSE06 single point with band energies (12 atoms, 96 k-points, bands at 1 k-point): 73 s on 16 vCPUs (AMD EPYC).", "Our DFT code, r²SCAN single point with band energies (12 atoms, 96 k-points, bands at 4 k-points): 16 s on 4 vCPUs (Intel Xeon).", "Our DFT code, r²SCAN DFPT Γ-point phonons, permittivity and Born charges with their ground state (12 atoms, 96 k-points, further k-points of its own for the field's response): 53 s on 16 vCPUs (AMD EPYC).", "pydefect, finite-size charge corrections, 9 runs: 2 to 3 s each on 4 vCPUs, summing to 19 s.", "Its runs, timed or not, include those on the perfect crystal, and the semilocal search for the defect's structures."]}}